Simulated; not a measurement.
{"material": "amorphous In₇₈Ga₁₃Hf₉ oxide", "nominal_atomic_percent": {"Ga": 5.11, "Hf": 3.54, "In": 30.65, "O": 60.71}, "how_its_cells_were_made": "The learned potential PET-MAD-S 1.6 cooled 6 melts of about 100 atoms (starting temperature 3000 to 3400 K) at 66 to 680 K/ps, with its pressure corrected to DFT's, to 45% of their starting temperature, and then to 300 K in a few ps. VASP, in r²SCAN+rVV10 without spin, then relaxed each glass's atoms and volume at 0 K. Springs kept the hot anions from pairing. So fast a quench leaves more disorder than a real glass has, and the composition may really crystallise or unmix.", "cell": "Number 4 of 6. One cell's values scatter about the glass's.", "atoms_in_the_cell": {"Ga": 6, "Hf": 3, "In": 30, "O": 60}, "structure": {"method": "A learned potential's quench, last relaxed in r²SCAN+rVV10 by our DFT code.", "cubic_cell_side_angstrom": 10.895, "positions_angstrom": {"Ga": [[1.49, 4.89, 0.46], [0.88, 1.74, 5.48], [4.94, 2.34, 8.24], [7.19, 8.13, 8.87], [5.81, 3.42, 5.36], [0.27, 4.47, 8.97]], "Hf": [[6.91, 0.19, 3.94], [10.22, 2.66, 2.16], [1.91, 8.96, 5.55]], "In": [[1.8, 9.27, 10.8], [4.04, 0.49, 5.51], [3.94, 10.16, 8.62], [7.67, 5.9, 5.65], [7.72, 10.77, 7.6], [0.22, 4.97, 5.5], [9.56, 5.58, 2.64], [2.95, 3.38, 3.12], [1.43, 7.54, 2.76], [2.3, 6.6, 8.5], [6.86, 2.92, 2.0], [8.54, 0.39, 10.79], [3.55, 5.69, 5.36], [1.52, 1.58, 10.83], [7.94, 5.28, 10.64], [9.69, 8.21, 10.75], [7.76, 8.27, 2.32], [4.45, 9.0, 3.08], [1.58, 0.3, 2.96], [5.31, 8.2, 6.3], [8.11, 2.99, 8.37], [9.86, 10.22, 4.9], [5.96, 5.7, 3.08], [0.0, 10.69, 8.19], [4.57, 7.71, 0.08], [4.97, 0.76, 0.66], [10.1, 7.59, 7.65], [4.49, 4.04, 0.18], [5.45, 5.57, 8.34], [8.75, 2.65, 5.05]], "O": [[4.81, 9.91, 10.49], [4.57, 4.3, 4.13], [2.52, 1.81, 4.66], [9.29, 1.08, 8.7], [8.13, 9.66, 9.4], [8.73, 9.6, 1.11], [3.07, 10.22, 4.04], [6.82, 6.93, 7.32], [10.33, 1.29, 0.65], [5.58, 9.73, 4.89], [9.95, 3.87, 3.91], [6.62, 1.58, 8.11], [5.74, 7.64, 2.08], [4.66, 2.51, 1.85], [1.16, 5.06, 7.49], [1.43, 3.46, 10.07], [2.94, 7.58, 4.4], [1.44, 2.29, 2.08], [6.92, 1.56, 0.35], [8.71, 6.73, 1.07], [4.24, 2.27, 9.97], [5.74, 10.6, 2.38], [3.12, 8.19, 1.56], [5.6, 6.55, 4.99], [0.9, 10.86, 6.24], [8.25, 0.67, 5.66], [0.11, 8.88, 9.26], [2.48, 0.05, 1.07], [0.86, 6.03, 10.02], [7.06, 3.96, 3.98], [3.08, 8.3, 9.45], [6.62, 4.2, 9.4], [0.46, 8.3, 1.11], [1.16, 7.76, 6.9], [8.66, 3.83, 1.37], [8.19, 1.6, 3.08], [5.71, 1.62, 4.91], [2.01, 4.57, 4.64], [0.65, 9.36, 3.92], [3.96, 6.63, 7.16], [9.57, 6.07, 6.35], [6.24, 7.04, 9.99], [3.51, 9.45, 6.64], [1.77, 0.11, 9.34], [8.8, 7.04, 9.2], [8.17, 9.51, 3.93], [0.15, 4.49, 1.59], [10.72, 1.15, 3.93], [3.9, 5.65, 9.82], [3.9, 1.03, 7.49], [6.03, 9.41, 7.86], [3.0, 4.85, 1.5], [4.9, 3.81, 7.02], [7.93, 6.53, 3.63], [6.16, 4.85, 1.19], [0.08, 6.51, 3.84], [9.46, 9.46, 6.87], [10.6, 2.85, 6.3], [7.59, 3.81, 6.43], [9.43, 4.2, 9.35]]}}, "density": {"method": "The volume that VASP's r²SCAN+rVV10 gave after the learned potential's quench.", "known_error": "It was 4% from the measured density (root mean square) in 45 oxide glasses and dense films.", "g_per_cm3": 6.88}, "thermal_conductivity": {"method": "Calculated by the harmonic theory of Allen and Feldman, in r²SCAN+rVV10 without spin, by our plane-wave PAW DFT code. That relaxed the cell's atoms again at its volume, to 0.003 eV/Å, and found its force constants by perturbation theory, at 500 eV and Γ. They were interpolated to 4×4×4 wavevectors, with the long-ranged forces of the Born charges. A mode's diffusivity sums its couplings to the others by the heat flux, and we gave that sum's delta function a Gaussian's standard deviation of 1 meV, which is four spacings of the lower half of the modes. The modes have Bose–Einstein statistics, and the structure is frozen at every temperature. Anharmonicity, the long free paths of sound waves, any electrons' heat and a film's interfaces are left out.", "known_error": "It usually reads low, and it failed its check on films. For about 55 bulk oxide glasses at room temperature, it gave a median 0.8 of the measured value, and 0.65 to 1.1 for eight in ten. About a quarter of those were measured as diffusivities, which we multiplied by our own heat capacities. For 19 oxide and nitride films the median was 0.8 too, but that range was 0.5 to 1.6, and it predicted the changes between one laboratory's films no better than assuming none. In–Zn and In–Ga–Zn oxides read 0.45 to 0.75, and no oxide of Hf or Zr could be checked. Other temperatures are nearly unchecked, and the cold values can be much lower still, as Si₃N₄'s was at 100 K.", "at_300_k_w_per_m_k": 0.777, "along_x_y_and_z_at_300_k_w_per_m_k": [0.755, 0.767, 0.809], "by_temperature_w_per_m_k": {"100 K": 0.422, "150 K": 0.562, "200 K": 0.661, "250 K": 0.73, "300 K": 0.777, "400 K": 0.834, "500 K": 0.865, "600 K": 0.883}}, "dielectric_response": {"method": "Perturbation theory in r²SCAN+rVV10 by our DFT code, on a shifted 2×2×2 mesh, with the ions' part from the harmonic modes at Γ. One soft mode can dominate that part in a cell.", "known_error": "These weren't themselves checked against measurements. In 356 oxide cells both constants were a median 2% above those of a method in VASP, whose static constant erred by about 25% against measured oxides. That one was 1.6 to 1.8 times too high for five of nine films with much La or Zr, and only 0.4 to 0.6 of the four highest measured constants, those of Nb₂O₅, SrTa₂O₆, LaLuO₃ and a bismuth borate.", "electronic_dielectric_constant": 4.32, "static_dielectric_constant": 14.3, "mean_born_charges_e": {"Ga": 2.87, "Hf": 4.87, "In": 3.28, "O": -2.17}}, "notes_on_the_results": {"remarks": ["2 of the 6 melts showed Bragg peaks at first, and ended amorphous only when cooled again, faster."]}, "run_times": ["r²SCAN+rVV10 relaxation, perturbation theory with a field and Allen–Feldman sums in our DFT code (99 atoms): 609 s on 16 vCPUs (AMD EPYC)."]}